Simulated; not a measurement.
{"series": "Knocking atoms off bare TiN(100), then modified (N replaced by 2 O: 2 in the cell, or 2.8 per nm²), along the normal", "what_changes": "the kicked atoms", "about": "These values are gathered from the members' own records, and the series may have further members that aren't given here. A pair of members is compared in the methods that have both. The methods disagree on it if two put it in opposite orders, each by more than any stated margin, and it's otherwise too close to tell if one is within that margin. Signs are counted likewise. A percentage is null where the mean size is within the margin. Agreement between methods doesn't show that they're right.", "quantities": [{"quantity": "the least kick that takes it off, in eV", "methods_and_checks": ["Molecular dynamics in r²SCAN in VASP, on few k-points, with each threshold found to within 3%. Where surfaces are compared, each has one site, chosen for its few bonds to the host, and beside a foreign atom if any is. It needn't be the easiest site. A group's atoms all get the same velocity, and the threshold for a recoil of just one of them could be quite different. A sample was searched again in other functionals. Three thresholds in r²SCAN were checked against electron-beam damage. A threshold's largest part is the energy to free an atom, which was checked by 24 elements' cohesive energies, without zero-point or spin–orbit terms. In r²SCAN those are a mean of 0.36 eV (6%) off, and the differences between elements 0.51 eV (25%), of which 94% have the right sign. The three thresholds meet the marks that were set beforehand, and those differences miss theirs, of 20%. Neither check has a surface of this sort, so it's unchecked."], "members": [{"member": "O from atom 62, with 1 bond to Ti", "r²SCAN": 8.33}, {"member": "TiO from atom 48, with 8 bonds to N and Ti", "note": "Ti leaves.", "r²SCAN": 13.7}, {"member": "TiO from atom 49, with 5 bonds to N and O", "r²SCAN": 6.66}, {"member": "TiO₃ from atom 49, with 11 bonds to N and Ti", "r²SCAN": 19.0}]}, {"quantity": "the frozen removal energy, in eV", "methods_and_checks": ["In VASP, on few k-points. The energy to take the kicked atoms far away with every atom frozen, theirs and the slab's, as single points on the r²SCAN structure. The slab and the free atoms are each neutral, and each the lowest that a few starting spins led to. The other methods start from r²SCAN's electronic states, and only rVV10 has long-range dispersion. Nothing relaxes, so it's more than a desorption energy. It can't be measured."], "members": [{"member": "O from atom 62, with 1 bond to Ti", "r²SCAN": 7.45, "r²SCAN+rVV10": 7.49, "PBEsol": 8.03, "RPBE": 7.35}, {"member": "TiO from atom 48, with 8 bonds to N and Ti", "r²SCAN": 13.31, "r²SCAN+rVV10": 13.73, "PBEsol": 14.0, "RPBE": 11.55}, {"member": "TiO from atom 49, with 5 bonds to N and O", "r²SCAN": 6.92, "r²SCAN+rVV10": 7.25, "PBEsol": 7.38, "RPBE": 5.91}, {"member": "TiO₃ from atom 49, with 11 bonds to N and Ti", "r²SCAN": 16.07, "r²SCAN+rVV10": 16.61, "PBEsol": 16.31, "RPBE": 13.58}], "agreement": {"margin": 0.1, "all methods": {"on_each_member's_sign": {"agree": 4, "disagree": 0}, "on_each_pair's_order": {"agree": 6, "disagree": 0}}, "r²SCAN+rVV10 against r²SCAN": {"on_each_member's_sign": {"agree": 4, "disagree": 0}, "on_each_pair's_order": {"agree": 6, "disagree": 0}, "mean_difference": 0.332, "mean_absolute_difference_as_percent_of_the_mean_size": 3.0, "mean_absolute_difference_in_changes_between_members_as_percent_of_their_mean_size": 4.8}, "PBEsol against r²SCAN": {"on_each_member's_sign": {"agree": 4, "disagree": 0}, "on_each_pair's_order": {"agree": 6, "disagree": 0}, "mean_difference": 0.492, "mean_absolute_difference_as_percent_of_the_mean_size": 4.5, "mean_absolute_difference_in_changes_between_members_as_percent_of_their_mean_size": 4.4}, "RPBE against r²SCAN": {"on_each_member's_sign": {"agree": 4, "disagree": 0}, "on_each_pair's_order": {"agree": 6, "disagree": 0}, "mean_difference": -1.34, "mean_absolute_difference_as_percent_of_the_mean_size": 12.3, "mean_absolute_difference_in_changes_between_members_as_percent_of_their_mean_size": 23.8}}}]}